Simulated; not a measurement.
{"formula": "MgWRh6", "space_group": "P4/mmm", "property": "optical response and colour of a metal", "method": {"name": "r²SCAN", "program": "dft", "known_error": "In our tests on 21 metals, its reflectance near 633 nm missed the measured one by 4 percentage points in the median, but by 19 to 28 in copper, TiN and AuAl₂, and in an earlier test by 38 in VN."}, "notes": ["The spectrum is that of independent particles, without local fields or spin–orbit coupling. The free electrons' damping isn't calculated, but taken as 0.1 eV. The transitions between bands are smeared by 0.1 eV, and their lifetimes, which would smooth peaks and dips, are left out.", "A reflectance is a flat surface's at normal incidence, and the colour is that of its mirror reflection in daylight. They and ε are means over polarisations. The film is free-standing and has that mean ε, and the sunlight is AM1.5G. The sphere is far smaller than the wavelength, and a value for a range is a mean over photon energy.", "The lowest plasmon is taken as the first energy at which ε₁ rises through zero with an ε₂ under 2, or under 5 if that zero is sharp."], "structure": {"cell": {"a": 5.442, "c": 3.813}, "sites": [["Mg", "1a", 0, 0, 0], ["W", "1c", 0.5, 0.5, 0], ["Rh", "2f", 0, 0.5, 0], ["Rh", "4k", 0.2561, 0.2561, 0.5]], "relaxed_in": "r²SCAN", "starting_structure": "a guess, made by putting other elements into another crystal's structure, and relaxing or resizing it with learned potentials"}, "values": {"unscreened_plasma_energy_of_free_electrons_eV": 5.19, "least_unscreened_plasma_energy_over_polarisations_eV": 5.12, "polarisation_of_plasmon_and_onset": "none, as they are those of the mean ε", "lowest_plasmon_eV": null, "interband_onset_eV": null, "reflectance_percent": {"450 nm": 70, "550 nm": 67, "633 nm": 70, "650 nm": 69}, "permittivity_at_633_nm": {"ε1": -12, "ε2": 45}, "interband_ε2": {"0.5 eV": 70, "0.75 eV": 59, "1 eV": 56, "1.25 eV": 55, "1.5 eV": 52, "2 eV": 42, "3 eV": 24, "5 eV": 5.8}, "plasmonic_quality_−ε1/ε2_at_633_nm": 0.27, "colour_CIELAB": {"L*": 86, "a*": 2, "b*": -1, "C*": 2}, "sunlight_absorbed_by_an_opaque_piece_percent": 30, "daylight_through_a_10_nm_film_percent": 10, "width_of_hyperbolic_range_eV": 0.0, "absorption_of_a_small_sphere_in_water_um2_per_um3": {"400 to 700 nm": 7.5, "700 to 1350 nm": 2.7}, "mean_interband_ε2_from_800_to_2500_nm": 57}, "ground_state": {"method": "r²SCAN", "program": "dft", "energy_above_hull_meV_per_atom": 0, "magnetic_order": "none"}, "notes_on_the_results": {"notes": ["The free electrons' plasma energy is 5.19 eV (5.2 across c and 5.1 along c). The mean ε₁ first rises through zero at 1.04 eV, but with an ε₂ of 58 that is too damped to count as a plasmon. The mean ε has no plasmon up to 24 eV.", "The mean ε₂ of the transitions between bands is already over 1 at 0.3 eV, the lowest energy that is looked at, so no onset is given.", "At 633 nm, by axis, ε is −19 + 50i across c and 2.0 + 35i along c. Depending on the polarisation, it reflects 74% across c and 62% along c, a contrast of 12 points.", "The absorption of a small sphere of it in water has no strong, clear peak between 0.5 and 5 eV, but rises to 82 μm² per μm³ by 5 eV. The sphere's plasmon needs ε₁ near −3.5 and a small ε₂.", "From 1.02 eV to 1.50 eV, ε₁ is negative for one polarisation and positive for another, and that is the widest of several such stretches. But to count as hyperbolic it has to be larger in size than ε₂ in both, and no such range is 0.05 eV wide. Within that stretch it comes nearest at 1.08 eV, where ε is 3.1 + 58i across c and −3.1 + 60i along c."]}, "run_times": {"this_property": ["r²SCAN single point with independent-particle optics (8 atoms, 504 k-points, 71 empty bands): 27 min on 4 vCPUs (Intel Xeon)."]}}